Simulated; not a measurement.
{"formula": "Ho2Rh3Ge5", "space_group": "Ibam", "property": "Bader charges", "method": {"name": "r²SCAN, with Bader's analysis of the density", "program": "our DFT code", "known_error": "In our tests on ten compounds of lanthanides with 4f in the core, our DFT code's charge on the lanthanide was 0.03 to 0.08 e higher than VASP's, and no other element's differed by more."}, "notes": ["Sites are numbered by element in the order of the structure's list, and are given only where an element's atoms differ by 0.05 e or more.", "A Bader charge is not an oxidation state: in a salt it's usually smaller, and in an alloy it also counts how the atoms share the space.", "Our own script averages the atoms' charges, and gives any maximum of the density on a bond between two like atoms of a non-metal or metalloid to those atoms.", "Electrons between the atoms, as in an electride, count as an atom's unless the density has a maximum there.", "The remaining notes are on the crystal's structure and ground state.", "Ho is calculated as trivalent, with its 4f electrons held in the core, so their moment and levels are left out. Its PAW file is pslibrary's, regenerated with an added f projector that was set by agreement with VASP."], "caution": "The crystal's structure or ground state is in some doubt; see the notes after the results.", "values": {"mean_charges_e": {"Ho": 1.67, "Rh": -0.89, "Ge": -0.14}, "charges_of_unlike_sites_e": {"Rh1": -0.64, "Rh2": -1.01, "Ge1": -0.06, "Ge2": -0.1, "Ge3": -0.21}, "mean_basin_volumes_Å3": {"Ho": 16.2, "Rh": 19.3, "Ge": 17.0}}, "structure": {"cell": {"a": 10.05, "b": 11.832, "c": 5.904}, "sites": [["Ho", "8j", 0.228, 0.3649, 0], ["Rh", "4a", 0, 0, 0.25], ["Rh", "8j", 0.107, 0.6426, 0], ["Ge", "4b", 0.5, 0, 0.25], ["Ge", "8g", 0, 0.2197, 0.25], ["Ge", "8j", 0.164, 0.0973, 0]], "relaxed_in": "r²SCAN", "starting_structure": "a calculated one from the Materials Project"}, "ground_state": {"method": "r²SCAN", "program": "our DFT code", "energy_above_hull_meV_per_atom": 4, "magnetic_order_without_4f_moments": "none"}, "notes_on_the_results": {"notes": ["The remaining notes are on the crystal's structure and ground state.", "The crystal's relaxation began in space group C2/c with 20 atoms in the primitive cell, and ended within 0.03 Å of the higher symmetry of space group Ibam.", "Learned potentials relaxed some other structures of this formula and put them higher, and DFT didn't calculate them, so one may still be lower."]}, "run_times": {"this_property": ["Our DFT code, r²SCAN single point with Bader charges (20 atoms, 288 k-points): 54 s on 16 vCPUs (AMD EPYC)."]}}